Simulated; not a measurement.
{"formula": "C14H14O2S", "space_group": "Pc", "property": "band gap under pressure", "method": {"name": "r²SCAN+rVV10, from cells of slightly less and more volume with the shape and atoms relaxed, at 0 K", "program": "dft", "known_error": "In our tests of r²SCAN on nine mostly stiff crystals without moments, the gap's dE/d ln V was on average 1.0 eV from the measured one and its dE/dP 7 meV per GPa, though a soft crystal's error per GPa can be many times that."}, "notes": ["Its molecules, chains or layers are only weakly bound to one another, so the modulus, and any slope per GPa, is rough.", "The remaining notes are on the crystal's structure and ground state.", "In a crystal of molecules, the gap in r²SCAN+rVV10 was typically 35 to 45% narrower than by G₀W₀ in our tests."], "caution": "Some of these results are doubtful; see the notes after them.", "values": {"gap_slope_with_pressure_meV_per_GPa": -92.9, "gap_slope_with_log_volume_eV": 1.02, "least_direct_gap_slope_with_log_volume_eV": 0.74, "hydrostatic_bulk_modulus_GPa": 11.0}, "structure": {"cell": {"a": 7.369, "b": 5.574, "c": 15.409, "beta": 116.84}, "sites": [["C", "2a", 0, 0.0057, 0], ["C", "2a", 0.0416, 0.1711, 0.4477], ["C", "2a", 0.0524, 0.0337, 0.5974], ["C", "2a", 0.1359, 0.3856, 0.4909], ["C", "2a", 0.1454, 0.2481, 0.6415], ["C", "2a", 0.1877, 0.4223, 0.5885], ["C", "2a", 0.4923, 0.1226, 0.9906], ["C", "2a", 0.5482, 0.3256, 0.9559], ["C", "2a", 0.5472, 0.0994, 0.0892], ["C", "2a", 0.5713, 0.1331, 0.2884], ["C", "2a", 0.6619, 0.5042, 0.0206], ["C", "2a", 0.6588, 0.2802, 0.1542], ["C", "2a", 0.717, 0.4816, 0.119], ["C", "2a", 0.7186, 0.2661, 0.2614], ["H", "2a", 0.0204, 0.1022, 0.1389], ["H", "2a", 0.1684, 0.5199, 0.4489], ["H", "2a", 0.1811, 0.2805, 0.7169], ["H", "2a", 0.2596, 0.4106, 0.1224], ["H", "2a", 0.4051, 0.0186, 0.4407], ["H", "2a", 0.4235, 0.2219, 0.2572], ["H", "2a", 0.5023, 0.345, 0.8787], ["H", "2a", 0.5008, 0.0597, 0.6144], ["H", "2a", 0.5495, 0.0511, 0.7619], ["H", "2a", 0.6265, 0.1273, 0.3669], ["H", "2a", 0.7081, 0.3371, 0.4951], ["H", "2a", 0.7491, 0.4477, 0.292], ["H", "2a", 0.8044, 0.3783, 0.6693], ["H", "2a", 0.9278, 0.1714, 0.9647], ["O", "2a", 0.1086, 0.2553, 0.2978], ["O", "2a", 0.9441, 0.1314, 0.8038], ["S", "2a", 0.9691, 0.1245, 0.3229]], "relaxed_in": "r²SCAN+rVV10", "starting_structure": "a measured one from the Crystallography Open Database"}, "ground_state": {"method": "r²SCAN+rVV10", "program": "dft", "energy_above_hull_meV_per_atom": 171, "band_gap_eV": 4.02, "magnetic_order": "none"}, "notes_on_the_results": {"notes": ["With 2% less and more volume (steps of 0.02 in ln V), and the shape and atoms relaxed, the pressure changes by +0.24 and −0.20 GPa, which is a bulk modulus of 11.0 GPa. Each 1% of volume changes a by 0.31%, b by 0.35% and c by 0.30%, and the angles too.", "The r²SCAN+rVV10 gap changes by −21 meV when squeezed and by +20 meV when stretched, so dE/d ln V is 1.02 eV and dE/dP is −92.9 meV per GPa.", "The least direct gap changes by −15 meV when squeezed and by +15 meV when stretched, so its dE/d ln V is 0.74 eV and its dE/dP is −66.8 meV per GPa.", "A slope of under 1 eV in the volume is within the method's error, so even its sign is unsure.", "The remaining notes are on the crystal's structure and ground state.", "Its volume ends 5% smaller than in the measured structure from which it began. The calculation leaves out thermal and zero-point expansion."]}, "run_times": {"this_property": ["r²SCAN+rVV10 relaxation in a fixed cell, 9 runs (62 atoms, 80 k-points): from 50 s (1 step) to 2.9 min (9 steps) on 16 vCPUs, summing to 15 min.", "r²SCAN+rVV10 single point with band energies, 3 runs (62 atoms): from 11 s (16 k-points, bands at 30 k-points) to 26 s (18 k-points, bands at 31 k-points) on 16 vCPUs, summing to 55 s.", "Together these used 4.2 vCPU-hours."]}}